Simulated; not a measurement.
{"formula": "YScSb2", "space_group": "Pmmn", "property": "orbital make-up of the electronic states", "method": {"name": "r²SCAN+rVV10, with Löwdin's projections of the states", "program": "our DFT code", "known_error": "In our tests on 61 crystals, our DFT code and VASP agreed within 0.05 eV on a centre and 1 point on a share nine times in ten, but another choice of orbitals often changes a share by 10 to 60% of itself, and typically moves a centre by 0.1 eV, or by 0.3 for an early metal's d and 0.7 for a metal's p."}, "notes": ["Our DFT code projects the states on free atoms' orbitals, made orthogonal by Löwdin's method, and our own script averages over energy, so counts and shares are approximate.", "A shell's centre is the mean energy of the middle 80% of its filled states, over all its element's atoms, and its marks are the means around their 10% and 90% points. Its count includes its share of the bonds, so a formally empty shell has one too.", "Energies are from the Fermi level, and states are counted down to −17 eV. A shell may have gaps between its marks, so its centre is a mean and needn't be a level. Weight in a distant band can pull a mark far out, and the centre too.", "Densities of states are of both spins, and are converged to about 5%, except beside narrow peaks and in dips. Those at the Fermi level are averaged over about 0.1 eV, so beside a steep edge they take in its tail.", "The rest of the states lies in shells that aren't named, such as most elements' outer s, or in no orbital, as between the atoms. Most metals' empty p shells aren't projected on, so their neighbours' counts and shares take in part of that weight.", "The d shells of Y and Sc are wide enough to take in part of the neighbours' states, so their weight in the filled states and at the Fermi level can be too high.", "These states are calculated without spin–orbit coupling, which would split Sb 5p."], "caution": "The crystal's structure or ground state is in some doubt; see the notes after the results.", "structure": {"origin_choice": 2, "cell": {"a": 4.255, "b": 6.05, "c": 8.503}, "sites": [["Y", "2a", 0.25, 0.25, 0.1274], ["Sc", "2a", 0.25, 0.25, 0.6242], ["Sb", "2b", 0.25, 0.75, 0.1353], ["Sb", "2b", 0.25, 0.75, 0.6133]], "relaxed_in": "r²SCAN+rVV10", "starting_structure": "a calculated one from the Alexandria database"}, "values": {"filled_shells": {"Y 4d": {"electrons_per_atom": 2.0, "centre_eV": null, "lower_mark_eV": null, "upper_mark_eV": -1.1}, "Sc 3d": {"electrons_per_atom": 1.7, "centre_eV": -2.09, "lower_mark_eV": null, "upper_mark_eV": -1.0}, "Sb 5s": {"electrons_per_atom": 1.6, "centre_eV": -9.23, "lower_mark_eV": -9.9, "upper_mark_eV": -8.2}, "Sb 5p": {"electrons_per_atom": 4.0, "centre_eV": -2.39, "lower_mark_eV": -3.8, "upper_mark_eV": -1.2}}, "states_at_the_fermi_level_per_eV_per_atom": 0.14, "mean_states_per_eV_per_atom_in_ranges_from_the_fermi_level": {"−1.5 to 0 eV": 0.39, "−0.3 to 0 eV": 0.11, "0 to 0.3 eV": 0.14, "0 to 1.5 eV": 0.41}, "shares_at_the_fermi_level_percent": {"Sb 5p": 33, "Sc 3d": 32, "Y 4d": 31, "the rest": 4}, "states_at_the_fermi_level_per_eV_per_atom_of_its_element": {"Y 4d": 0.17, "Sc 3d": 0.17, "Sb 5s": 0.001, "Sb 5p": 0.091}}, "ground_state": {"method": "r²SCAN+rVV10", "program": "our DFT code", "energy_above_hull_meV_per_atom": 17, "magnetic_order": "none"}, "notes_on_the_results": {"notes": ["Part of Y 4d lies far down, among the s bands, which pull its lower mark down to −8.0 eV, and can pull its centre too, which comes out at −2.70 eV, so neither is given as a value.", "Part of Sc 3d lies far down, among the s bands, which pull its lower mark down to −6.0 eV, so that isn't given as a value.", "Within 1.5 eV of the Fermi level the density of states, per eV and atom and averaged over about 0.1 eV, is highest (1.11) at the lower end of that range. Within 1.5 eV of the Fermi level it is lowest (0.11) at −0.10 eV.", "The remaining notes are on the crystal's structure and ground state.", "Another structure of this formula, one from Alexandria in space group R-3m, lies 7 meV per atom below the crystal."]}, "run_times": {"this_property": ["Our DFT code, r²SCAN+rVV10 single point with density of states (8 atoms, 192 k-points, 1,408-point k-mesh for the density of states): 26 s on 16 vCPUs (AMD EPYC)."]}}